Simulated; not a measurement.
{"formula": "Cu2AgZn3", "space_group": "P4/mmm", "property": "optical response and colour of a metal", "method": {"name": "r²SCAN", "program": "dft", "known_error": "In our tests on 21 metals, its reflectance near 633 nm missed the measured one by 4 percentage points in the median, but by 19 to 28 in copper, TiN and AuAl₂, and in an earlier test by 38 in VN."}, "notes": ["The spectrum is that of independent particles, without local fields or spin–orbit coupling. The free electrons' damping isn't calculated, but taken as 0.1 eV. The transitions between bands are smeared by 0.1 eV, and their lifetimes, which would smooth peaks and dips, are left out.", "A reflectance is a flat surface's at normal incidence, and the colour is that of its mirror reflection in daylight. They and ε are means over polarisations. The film is free-standing and has that mean ε, and the sunlight is AM1.5G. The sphere is far smaller than the wavelength, and a value for a range is a mean over photon energy. The dip is the lowest clear local minimum from 390 to 750 nm, and its place is only rough.", "r²SCAN puts the filled d bands of Cu too high, so any transitions from them begin too low, in a true metal by some tenths of an eV.", "The lowest plasmon is taken as the first energy at which ε₁ rises through zero with an ε₂ under 2, or under 5 if that zero is sharp. The strongest peak of energy loss can lie far higher. Over 8 eV ε₁ often grazes zero, so the plasmon can be many eV wide, and another zero could have counted. Its energy hasn't been tested against measurement."], "values": {"unscreened_plasma_energy_of_free_electrons_eV": 9.16, "least_unscreened_plasma_energy_over_polarisations_eV": 8.72, "polarisation_of_plasmon_and_onset": "none, as they are those of the mean ε", "lowest_plasmon_eV": 12.21, "interband_onset_eV": null, "reflectance_percent": {"450 nm": 46, "550 nm": 65, "633 nm": 94, "650 nm": 95}, "permittivity_at_633_nm": {"ε1": -14, "ε2": 1.8}, "dip_in_reflectance": {"wavelength_nm": 510, "reflectance_percent": 44}, "interband_ε2": {"0.5 eV": 38, "0.75 eV": 21, "1 eV": 7.5, "1.25 eV": 3.4, "1.5 eV": 1.7, "2 eV": 0.79, "3 eV": 11, "5 eV": 4.3}, "plasmonic_quality_−ε1/ε2_at_633_nm": 7.8, "colour_CIELAB": {"L*": 86, "a*": 18, "b*": 22, "C*": 28}, "sunlight_absorbed_by_an_opaque_piece_percent": 18, "daylight_through_a_10_nm_film_percent": 57, "width_of_hyperbolic_range_eV": 0.0, "absorption_of_a_small_sphere_in_water_um2_per_um3": {"400 to 700 nm": 25, "700 to 1350 nm": 0.55}, "mean_interband_ε2_from_800_to_2500_nm": 12}, "structure": {"cell": {"a": 2.941, "c": 9.336}, "sites": [["Cu", "2g", 0, 0, 0.3464], ["Ag", "1a", 0, 0, 0], ["Zn", "1d", 0.5, 0.5, 0.5], ["Zn", "2h", 0.5, 0.5, 0.1923]], "relaxed_in": "r²SCAN", "starting_structure": "a calculated one from the Alexandria database"}, "ground_state": {"method": "r²SCAN", "program": "dft", "energy_above_hull_meV_per_atom": 22, "magnetic_order": "none"}, "notes_on_the_results": {"notes": ["The free electrons' plasma energy is 9.16 eV (9.4 across c and 8.7 along c). With the transitions between bands, the lowest plasmon lies at 12.21 eV, where the mean ε₁ rises through zero and ε₂, with the free electrons' part, is 1.4.", "Up to 8 eV, the mean ε₂ of the transitions between bands has a local peak of 12 at 3.2 eV. It is already over 1 at 0.3 eV, the lowest energy that is looked at, so no onset is given. But it falls under 1 higher up. Counting only energies below 5 eV, it stays there longest from 1.72 eV, and that stretch ends at 2.06 eV. A clear window, in which it stays under 1 just above the plasmon, is looked for only where the plasmon lies under 5 eV.", "At 633 nm, depending on the polarisation, it reflects 95% across c and 92% along c, a contrast of 3 points.", "Between 0.5 and 5 eV, a small sphere of it in water absorbs with its most prominent peak at 2.27 eV, where its cross-section for each volume is 60 μm² per μm³ and ε is −4.4 + 3.3i for the polarisation that absorbs most. By 5 eV that cross-section has risen further, to 124. The sphere's plasmon needs ε₁ near −3.5 and a small ε₂."]}, "run_times": {"this_property": ["r²SCAN single point with independent-particle optics (6 atoms, 726 k-points, 363-point k-mesh for the optics, 74 bands, k·p interpolation between the k-points): 57 s on 4 vCPUs (AMD EPYC)."]}}